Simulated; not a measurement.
{"formula": "BiXeF7", "space_group": "P2_1/c", "property": "electric field gradients and quadrupole couplings", "method": {"name": "r²SCAN+rVV10", "program": "dft", "known_error": "In our tests on 74 crystals, 83 quadrupole couplings of various elements lay typically 10% from the measured ones, and within 25% four times in five, though small ones can be far off."}, "notes": ["The gradients are for atoms at rest. Vzz is the tensor's principal value of largest size. A coupling is the size of eQVzz/h, for the isotope's tabulated quadrupole moment Q (Stone, IAEA, INDC(NDS)-0833, 2021, and for Bi arXiv:2503.19488). A site's number counts its element's sites in the structure's order. The gradients are calculated with harder PAW data than usual, which can change the gradients at elements other than Bi by about a tenth.", "Spin–orbit coupling is left out, which can move the gradients at and beside Bi and Xe. In our tests it moved some heavy elements' by next to nothing, and Bi's in Bi₂Se₃ by over half.", "The remaining notes are on the crystal's structure and ground state.", "Without spin–orbit coupling, the gap in r²SCAN+rVV10 of a compound of Pb, Bi or Po can be far wider than the real one, as it is in PbTe and Bi₂Te₃.", "With spin–orbit coupling a gap in r²SCAN+rVV10 is usually too narrow, so it needn't be nearer the real one than the gap without."], "caution": "The crystal's structure or ground state is in some doubt; see the notes after the results.", "values": {"sites": {"Bi": {"Vzz_1e21_V_per_m2": 27.3, "asymmetry": 0.05, "Vzz_axis": "towards a neighbouring F", "isotope": "209Bi", "quadrupole_coupling_size_MHz": 279, "highest_NQR_line_MHz": 46.5}, "Xe": {"Vzz_1e21_V_per_m2": 260, "asymmetry": 0.01, "isotope": "131Xe", "quadrupole_coupling_size_MHz": 718, "highest_NQR_line_MHz": 359}, "F1": {"Vzz_1e21_V_per_m2": 19.5, "asymmetry": 0.02}, "F2": {"Vzz_1e21_V_per_m2": 17.7, "asymmetry": 0.05}, "F3": {"Vzz_1e21_V_per_m2": 20.1, "asymmetry": 0.04}, "F4": {"Vzz_1e21_V_per_m2": 19.9, "asymmetry": 0.07}, "F5": {"Vzz_1e21_V_per_m2": 19.9, "asymmetry": 0.15}, "F6": {"Vzz_1e21_V_per_m2": 31.7, "asymmetry": 0.03}, "F7": {"Vzz_1e21_V_per_m2": 19.3, "asymmetry": 0.04}}}, "structure": {"cell": {"a": 4.991, "b": 9.644, "c": 12.556, "beta": 90.89}, "sites": [["Bi", "4e", 0.1088, 0.0206, 0.2788], ["Xe", "4e", 0.4795, 0.233, 0.0245], ["F", "4e", 0.0253, 0.6353, 0.1017], ["F", "4e", 0.0446, 0.6372, 0.3379], ["F", "4e", 0.2053, 0.1036, 0.7093], ["F", "4e", 0.2739, 0.6099, 0.6774], ["F", "4e", 0.2884, 0.5956, 0.9081], ["F", "4e", 0.2683, 0.0863, 0.9605], ["F", "4e", 0.4445, 0.1314, 0.2834]], "relaxed_in": "r²SCAN+rVV10", "starting_structure": "a measured one from the Crystallography Open Database"}, "ground_state": {"method": "r²SCAN+rVV10", "program": "dft", "energy_above_hull_meV_per_atom": 51, "magnetic_order": "none"}, "notes_on_the_results": {"notes": ["Among the atoms of Bi, Vzz lies along 2 different directions.", "By Löwdin's projections, Bi's p orbital along the axis of Vzz holds 0.45 electrons, and the two across it 0.45 each on average. These counts move charge from anions to cations, so they compare only between sites with like neighbours, and to about 0.03 electron. In our tests an imbalance of under 0.2 electron followed the gradient poorly.", "The remaining notes are on the crystal's structure and ground state.", "Its volume ends 6% smaller than in the measured structure from which it began. The calculation leaves out thermal and zero-point expansion.", "The ground state's band edges weren't searched for again with spin–orbit coupling, so its gap with that may be too wide."]}, "run_times": {"this_property": ["r²SCAN+rVV10 single point with electric field gradients (36 atoms, 72 k-points, 800 eV cutoff): 1.9 min on 16 vCPUs (Intel Xeon).", "r²SCAN+rVV10 single point (36 atoms, 72 k-points): 1.8 min on 16 vCPUs (Intel Xeon).", "Together these used 60 vCPU-minutes."]}}